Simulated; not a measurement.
{"material": "amorphous SiO₂/largely crystalline HfO₂ with an oxide layer of Tb, at 10.9×10¹⁴ cations/cm²", "family": "thinner and thicker dipole layers between amorphous silica and largely crystalline hafnia", "design": {"dopant": "Tb", "codopant": null, "share": 50, "cations": 12}, "added_cations_1e14_per_cm2": {"Tb": 10.88}, "method": "Learned potentials made this structure. NEP89 quenched the two films, and PET-MAD relaxed them, and then, with every mass set to 25 u, melted the middle of the stack at 5000 K, held it at 3200 K for 4.5 ps, cooled it to 1400 K in 9 ps and then to 100 K, and relaxed it. r²SCAN in our DFT code at 500 eV (PAW, Γ point, dipole correction) then relaxed it for up to 12 steps, towards 0.12 eV/Å. Atoms tagged 0 stayed where the potentials put them, and those tagged 2 moved as one body. The undoped stacks' and crystalline oxides' values were calculated beforehand in our DFT code, with the same PAW files. A threshold shift is the vacuum step of a blank, which is the same stack with a layer of HfO₂, less this stack's. The learned potential is poor for open 4f shells, so it melted Y in place of Tb, and only the DFT relaxation tells the two apart. There Tb is trivalent, with its 4f electrons held in the core, so their levels are left out of the gap. The blank's layer has as many cations as this one. What HSE06 adds to the blank is taken from a blank with eight. No cell was tested for whether bonds still join the silica to the hafnia.", "check_against_measurements": "At this dose the method failed its check. With La, Al and Y, mean shifts from the blank were 0.37 V off, where predicting no shift gives 0.29, though the three came out in the measured order. From the stack with no layer, which wasn't the check's zero, they were 0.20 V off. The measured values were interpolated or scaled from other doses, and the other elements and quantities are unchecked at this one. No measured shift was compared for Tb.", "limits": "There is no silicon channel, gate metal or fixed charge, and the layer was put at the interface by hand. The potentials have no explicit long-range electrostatics. PET-MAD's energies favour large dipoles more than r²SCAN's do, so it probably exaggerates differences between layers. The slab's free faces can set its gap. The melt's height is fixed by an assumed volume for each oxide, which the added thickness mostly repeats.", "note": "This is one small glass. Its step scatters from glass to glass by 0.6 to 1.2 V, depending on the layer, so only the mean of many is a prediction. A state's shares are as our DFT code divides it among the atoms, and another division would give other shares.", "caution": "Some of these results are doubtful; see the notes after them.", "zero_of_the_shifts": "The blank only adds HfO₂ to HfO₂, which should shift nothing, yet its vacuum step lies 0.41 ± 0.05 V from that of the stack with no layer, for an unknown cause. So the zero of these shifts is unsure by about that much, and those from the blank were mostly more negative than the measured ones.", "threshold_shift_of_all_cells_V": {"mean": -0.633, "standard_error": 0.089, "cells": 128, "mean_from_the_stack_with_no_layer": -0.223}, "r2SCAN": {"vacuum_step_hafnia_less_silica_eV": -0.612, "slab_gap_eV": 3.913, "highest_filled_state_shares": {"O": 0.94, "Si": 0.0, "Hf": 0.05, "Tb": 0.01}, "lowest_empty_state_shares": {"O": 0.58, "Si": 0.1, "Hf": 0.1, "Tb": 0.22}, "threshold_shift_V": -1.311, "largest_force_left_eV_per_angstrom": 0.116, "dopants": {"Tb": {"effective_coordination_number": 5.56, "oxygen_bond_angstrom": 2.281, "share_of_its_oxygens_on_Si": 0.46, "share_of_its_oxygens_on_Hf": 0.57}}, "Si_O_Si_bridges": 39, "oxygens_on_one_Si": 17, "O_O_bonds": 0}, "structure_from_the_learned_potentials": {"cell_angstrom": [10.5, 10.5, 31.0], "elements": "O O O O O O Si O Si Si Si O O O O O Si Si Si O O O O O O Si Si Si O O O Si O O O O Si O O O O Si O O O O Si Si O O Si Si O O Si O O O O O Si Si Si Si O O O Si O O O Si O O Hf O O Hf Hf Hf O O O Hf O O O O Hf O O O Hf O O Hf O O O O Hf O Hf O O Hf O O O O O O Hf Hf Hf O Hf Hf O O O Hf Hf O Hf O O O Hf O Hf O O O O O O O O Hf Hf O O Hf Tb O Tb Tb O Tb O Tb O O Tb O Tb O O Tb O O O O O Tb O O Tb O O Tb O Tb", "tags": "010001100100101110101101100111011110100001101111011100001100000110101010222211121121122122122121222111221222211122111111122211121211212121222211111111111111111111111111111111", "positions_angstrom": [[2.609, 7.785, 8.436], [8.463, 5.841, 12.162], [5.663, 5.964, 8.653], [4.306, 8.141, 6.488], [8.296, 1.01, 6.324], [6.244, 7.255, 12.228], [0.022, 2.832, 12.143], [8.242, 5.737, 7.648], [5.286, 4.387, 8.587], [0.793, 7.832, 14.847], [10.488, 8.053, 6.602], [6.395, 3.799, 7.577], [2.677, 5.584, 12.061], [2.153, 3.563, 5.868], [5.134, 3.769, 10.057], [0.583, 9.934, 10.328], [2.441, 7.184, 12.18], [8.825, 5.439, 6.161], [1.293, 7.291, 9.261], [3.838, 4.085, 7.925], [4.038, 1.476, 9.601], [5.205, 6.715, 14.754], [0.274, 1.742, 6.158], [0.245, 1.3, 12.488], [3.794, 7.872, 12.724], [6.728, 1.001, 6.654], [0.624, 3.317, 6.402], [3.817, 2.865, 10.389], [7.704, 7.016, 9.953], [10.493, 3.34, 10.568], [6.477, 1.127, 8.282], [5.348, 0.496, 9.339], [1.239, 7.677, 13.2], [5.862, 0.195, 10.8], [6.56, 3.953, 12.7], [6.797, 8.0, 7.672], [0.989, 4.081, 9.482], [1.538, 8.068, 6.084], [9.853, 0.628, 8.352], [2.889, 5.972, 6.412], [6.051, 10.086, 6.231], [3.632, 0.787, 16.603], [3.66, 2.965, 12.035], [4.785, 4.361, 5.508], [3.455, 4.25, 14.225], [2.408, 3.497, 9.945], [2.772, 4.139, 12.809], [9.836, 0.234, 9.863], [9.567, 6.902, 5.864], [0.99, 5.702, 9.48], [5.275, 7.728, 13.488], [7.741, 7.178, 11.592], [9.976, 4.324, 5.832], [4.895, 9.647, 8.552], [7.15, 6.618, 8.465], [6.222, 2.207, 5.671], [9.82, 2.482, 15.802], [1.731, 7.713, 10.798], [7.487, 4.775, 5.399], [0.604, 3.731, 7.956], [3.409, 4.463, 6.391], [5.507, 8.925, 7.234], [6.265, 3.812, 5.957], [7.969, 4.553, 13.036], [5.325, 4.288, 16.105], [0.049, 7.833, 8.253], [8.709, 0.491, 10.894], [2.859, 7.511, 6.852], [8.551, 8.525, 12.078], [9.984, 9.557, 6.253], [5.899, 9.156, 13.95], [9.77, 0.587, 6.745], [8.88, 3.616, 23.587], [1.887, 8.867, 23.594], [7.13, 10.281, 24.073], [3.63, 1.221, 25.601], [1.676, 4.819, 19.812], [3.71, 0.891, 20.229], [1.841, 3.398, 21.506], [5.382, 2.368, 25.175], [7.39, 8.006, 16.88], [9.768, 6.953, 18.554], [3.636, 8.912, 25.553], [10.458, 0.548, 16.197], [5.338, 10.074, 19.933], [1.883, 6.145, 23.785], [7.133, 6.472, 25.597], [0.159, 7.522, 21.147], [7.132, 5.031, 24.071], [1.883, 3.618, 23.59], [3.667, 2.256, 21.719], [5.385, 3.614, 23.588], [3.631, 10.28, 24.076], [6.676, 1.78, 17.542], [8.882, 8.865, 23.591], [10.402, 5.792, 20.038], [0.134, 6.472, 25.599], [5.381, 0.894, 23.787], [7.132, 1.222, 25.597], [0.097, 2.31, 21.651], [3.58, 5.658, 19.7], [3.39, 7.424, 20.862], [8.881, 2.369, 25.172], [3.633, 3.663, 25.547], [3.609, 4.278, 18.058], [1.884, 7.616, 25.177], [1.882, 0.895, 23.786], [0.132, 1.223, 25.599], [3.634, 6.47, 25.597], [5.366, 4.76, 19.803], [7.266, 4.468, 17.726], [3.495, 6.87, 18.107], [0.132, 10.282, 24.075], [3.632, 5.031, 24.071], [8.845, 8.595, 21.491], [2.107, 9.852, 19.751], [5.453, 3.559, 21.498], [5.539, 3.444, 18.015], [7.164, 4.658, 21.984], [7.055, 2.159, 21.796], [8.593, 10.436, 16.647], [5.383, 7.617, 25.173], [1.882, 2.368, 25.175], [0.131, 8.913, 25.55], [8.971, 8.655, 17.873], [0.183, 9.955, 21.907], [8.689, 9.637, 19.673], [8.882, 0.892, 23.785], [1.917, 8.742, 21.469], [5.38, 8.866, 23.588], [6.985, 0.773, 20.332], [7.245, 10.006, 21.916], [5.383, 6.143, 23.782], [1.982, 2.085, 19.905], [7.13, 8.914, 25.547], [8.635, 1.817, 19.865], [7.132, 3.665, 25.549], [3.532, 10.014, 21.922], [0.129, 3.664, 25.546], [0.132, 5.032, 24.072], [8.883, 7.617, 25.176], [8.883, 6.144, 23.785], [0.081, 4.835, 21.944], [8.792, 3.335, 21.48], [2.448, 8.686, 17.68], [4.138, 9.774, 16.843], [1.882, 2.902, 17.787], [10.372, 4.443, 14.923], [2.13, 7.613, 15.732], [0.138, 0.767, 20.062], [0.088, 1.567, 18.024], [5.432, 2.995, 14.262], [10.212, 6.692, 15.105], [4.6, 1.395, 15.499], [0.021, 9.591, 12.406], [9.229, 3.481, 12.887], [5.432, 8.431, 21.399], [8.103, 4.899, 14.642], [2.045, 0.968, 16.265], [6.932, 5.99, 16.132], [1.475, 4.485, 16.336], [9.205, 4.279, 19.714], [7.364, 7.449, 21.158], [0.334, 9.35, 17.422], [3.764, 1.598, 18.032], [3.379, 5.58, 16.121], [0.244, 9.415, 14.696], [1.188, 3.71, 12.981], [6.446, 10.449, 15.893], [3.595, 4.791, 21.81], [5.447, 2.176, 19.899], [7.058, 10.393, 12.436], [6.89, 1.196, 14.134], [8.626, 2.738, 17.795]]}, "structure_after_r2SCAN": {"cell_angstrom": [10.5, 10.5, 31.0], "elements": "O O O O O O Si O Si Si Si O O O O O Si Si Si O O O O O O Si Si Si O O O Si O O O O Si O O O O Si O O O O Si Si O O Si Si O O Si O O O O O Si Si Si Si O O O Si O O O Si O O Hf O O Hf Hf Hf O O O Hf O O O O Hf O O O Hf O O Hf O O O O Hf O Hf O O Hf O O O O O O Hf Hf Hf O Hf Hf O O O Hf Hf O Hf O O O Hf O Hf O O O O O O O O Hf Hf O O Hf Tb O Tb Tb O Tb O Tb O O Tb O Tb O O Tb O O O O O Tb O O Tb O O Tb O Tb", "tags": "010001100100101110101101100111011110100001101111011100001100000110101010222211121121122122122121222111221222211122111111122211121211212121222211111111111111111111111111111111", "positions_angstrom": [[2.609, 7.785, 8.436], [8.509, 5.621, 12.045], [5.663, 5.964, 8.653], [4.306, 8.141, 6.488], [8.296, 1.01, 6.324], [6.304, 7.074, 12.177], [0.075, 2.667, 12.041], [8.242, 5.737, 7.648], [5.286, 4.387, 8.587], [0.779, 7.619, 14.793], [10.488, 8.053, 6.602], [6.395, 3.799, 7.577], [2.716, 5.4, 11.946], [2.153, 3.563, 5.868], [5.124, 3.739, 10.038], [0.721, 9.806, 10.154], [2.467, 6.985, 12.147], [8.825, 5.439, 6.161], [1.294, 7.29, 9.256], [3.838, 4.085, 7.925], [4.026, 1.444, 9.496], [5.249, 6.519, 14.66], [0.274, 1.742, 6.158], [0.333, 1.122, 12.271], [3.822, 7.682, 12.657], [6.728, 1.001, 6.654], [0.624, 3.317, 6.402], [3.82, 2.803, 10.323], [7.747, 6.971, 9.931], [10.508, 3.286, 10.511], [6.477, 1.127, 8.282], [5.359, 0.49, 9.329], [1.244, 7.351, 13.174], [5.87, 0.241, 10.798], [6.613, 3.702, 12.482], [6.797, 8.0, 7.672], [1.001, 4.071, 9.47], [1.538, 8.068, 6.084], [9.853, 0.628, 8.352], [2.889, 5.972, 6.412], [6.051, 10.086, 6.231], [3.66, 0.577, 16.404], [3.667, 2.789, 11.959], [4.785, 4.361, 5.508], [3.508, 4.094, 14.125], [2.418, 3.471, 9.911], [2.803, 3.967, 12.729], [9.94, 0.106, 9.812], [9.567, 6.902, 5.864], [1.006, 5.695, 9.463], [5.308, 7.547, 13.415], [7.81, 7.003, 11.568], [9.976, 4.324, 5.832], [4.895, 9.647, 8.552], [7.15, 6.618, 8.465], [6.222, 2.207, 5.671], [9.894, 2.29, 15.639], [1.721, 7.65, 10.828], [7.487, 4.775, 5.399], [0.604, 3.731, 7.956], [3.409, 4.463, 6.391], [5.507, 8.925, 7.234], [6.265, 3.812, 5.957], [7.995, 4.316, 12.886], [5.375, 4.103, 15.984], [0.049, 7.833, 8.253], [8.795, 0.169, 10.848], [2.859, 7.511, 6.852], [8.65, 8.302, 12.091], [9.984, 9.557, 6.253], [5.901, 8.986, 13.856], [9.77, 0.587, 6.745], [8.902, 3.337, 23.388], [1.909, 8.588, 23.395], [7.152, 10.002, 23.873], [3.652, 0.942, 25.402], [1.69, 4.578, 19.596], [3.72, 0.636, 20.069], [1.849, 3.142, 21.314], [5.404, 2.089, 24.976], [7.36, 7.875, 16.754], [9.799, 6.708, 18.346], [3.657, 8.633, 25.353], [10.508, 0.333, 16.025], [5.352, 9.816, 19.728], [1.905, 5.866, 23.585], [7.155, 6.192, 25.397], [0.196, 7.268, 20.923], [7.154, 4.751, 23.872], [1.904, 3.338, 23.39], [3.68, 1.993, 21.554], [5.407, 3.335, 23.389], [3.653, 10.001, 23.876], [6.677, 1.518, 17.404], [8.904, 8.586, 23.391], [10.415, 5.53, 19.832], [0.155, 6.192, 25.399], [5.402, 0.614, 23.587], [7.154, 0.943, 25.398], [0.115, 2.045, 21.472], [3.607, 5.396, 19.542], [3.386, 7.163, 20.68], [8.903, 2.089, 24.973], [3.655, 3.384, 25.347], [3.643, 4.042, 17.899], [1.906, 7.337, 24.977], [1.904, 0.616, 23.587], [0.153, 0.944, 25.4], [3.656, 6.19, 25.398], [5.402, 4.514, 19.629], [7.3, 4.214, 17.58], [3.578, 6.65, 17.976], [0.154, 10.003, 23.876], [3.654, 4.751, 23.871], [8.878, 8.331, 21.295], [2.128, 9.611, 19.584], [5.478, 3.29, 21.314], [5.561, 3.207, 17.87], [7.192, 4.382, 21.775], [7.072, 1.881, 21.609], [8.649, 10.25, 16.51], [5.405, 7.338, 24.973], [1.904, 2.089, 24.975], [0.153, 8.634, 25.351], [9.022, 8.431, 17.687], [0.202, 9.681, 21.727], [8.734, 9.384, 19.48], [8.904, 0.613, 23.585], [1.932, 8.474, 21.293], [5.402, 8.586, 23.388], [7.003, 0.511, 20.133], [7.262, 9.727, 21.706], [5.405, 5.863, 23.583], [2.01, 1.845, 19.728], [7.151, 8.635, 25.348], [8.651, 1.555, 19.681], [7.154, 3.386, 25.349], [3.558, 9.751, 21.728], [0.151, 3.385, 25.346], [0.154, 4.753, 23.872], [8.905, 7.338, 24.976], [8.905, 5.865, 23.585], [0.095, 4.577, 21.732], [8.811, 3.066, 21.28], [2.525, 8.482, 17.561], [4.179, 9.566, 16.646], [1.891, 2.684, 17.606], [10.385, 4.279, 14.804], [2.136, 7.386, 15.637], [0.162, 0.502, 19.882], [0.134, 1.312, 17.84], [5.524, 2.833, 14.162], [10.131, 6.56, 15.114], [4.63, 1.201, 15.314], [0.147, 9.334, 12.255], [9.267, 3.259, 12.789], [5.472, 8.158, 21.191], [8.07, 4.654, 14.495], [2.08, 0.751, 16.045], [6.989, 5.8, 16.035], [1.497, 4.329, 16.196], [9.252, 3.997, 19.497], [7.424, 7.173, 20.925], [0.389, 9.132, 17.24], [3.78, 1.365, 17.84], [3.426, 5.397, 16.019], [0.304, 9.212, 14.543], [1.222, 3.538, 12.91], [6.477, 10.209, 15.811], [3.609, 4.527, 21.605], [5.453, 1.92, 19.724], [7.119, 10.222, 12.382], [6.989, 1.017, 14.069], [8.656, 2.46, 17.608]]}, "notes_on_the_results": {"known_limit": "Where our DFT code holds a lanthanide's 4f shell in the core, it uses pslibrary's PAW files with an added f projector. That projector was set by agreement with VASP, so a repeat in VASP isn't wholly independent. "}, "run_times": ["melt and quench of 2 cells with the learned potential PET-MAD, 64 runs (174 atoms): 2,714 to 5,619 s each on 4 vCPUs (AMD EPYC, Intel Xeon).", "r²SCAN relaxation in our DFT code, 128 runs (174 atoms): 144 to 793 s each on 16 vCPUs (AMD EPYC, Intel Xeon).", "HSE06 single point in our DFT code, 4 runs (174 atoms): 538 to 1,112 s each on 16 vCPUs (AMD EPYC, Intel Xeon)."]}